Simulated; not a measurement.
{"formula": "Tm4Rh7Ge6", "space_group": "Im-3m", "property": "Bader charges", "method": {"name": "r²SCAN, with Bader's analysis of the density", "program": "our DFT code", "known_error": "In our tests on ten compounds of lanthanides with 4f in the core, our DFT code's charge on the lanthanide was 0.03 to 0.08 e higher than VASP's, and no other element's differed by more."}, "notes": ["Sites are numbered by element in the order of the structure's list, and are given only where an element's atoms differ by 0.05 e or more.", "A Bader charge is not an oxidation state: in a salt it's usually smaller, and in an alloy it also counts how the atoms share the space.", "Our own script averages the atoms' charges, and gives any maximum of the density on a bond between two like atoms of a non-metal or metalloid to those atoms.", "Electrons between the atoms, as in an electride, count as an atom's unless the density has a maximum there.", "The remaining notes are on the crystal's structure and ground state.", "Tm is calculated as trivalent, with its 4f electrons held in the core, so their moment and levels are left out. Its PAW file is pslibrary's, regenerated with an added f projector that was set by agreement with VASP."], "structure": {"cell": {"a": 8.277}, "sites": [["Tm", "8c", 0.25, 0.25, 0.25], ["Rh", "2a", 0, 0, 0], ["Rh", "12d", 0.25, 0, 0.5], ["Ge", "12e", 0.32, 0, 0]], "relaxed_in": "r²SCAN", "starting_structure": "a calculated one from the Open Quantum Materials Database"}, "values": {"mean_charges_e": {"Tm": 1.71, "Rh": -0.77, "Ge": -0.24}, "charges_of_unlike_sites_e": {"Rh1": -0.61, "Rh2": -0.79}, "mean_basin_volumes_Å3": {"Tm": 13.8, "Rh": 18.1, "Ge": 16.9}}, "ground_state": {"method": "r²SCAN", "program": "our DFT code", "energy_above_hull_meV_per_atom": 0, "magnetic_order_without_4f_moments": "none"}, "run_times": {"this_property": ["Our DFT code, r²SCAN single point with Bader charges (17 atoms, 7×7×7 k-mesh): 39 s on 4 vCPUs (AMD EPYC)."]}}